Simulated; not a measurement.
{"formula": "Cr2Rh3Ir3", "space_group": "Pmmm", "property": "plasma frequency and Fermi velocity", "method": {"name": "r²SCAN", "program": "The DFT code and BoltzTraP2 26.3.1", "known_error": "In our tests on 28 metals, its plasma frequencies missed the measured ones by 13% in the median and were mostly too high, most of all in the magnets Fe and FeSn, at 1.7 and 2.6 times the measured."}, "notes": ["BoltzTraP2 interpolated the bands from 5517 irreducible k-points. The sums over the Fermi surface are at 300 K, without spin–orbit coupling. The plasma frequency is Drude's, unscreened. All electrons are taken to have one mean free path λ, which isn't calculated. Correlations that make electrons heavier are left out.", "These are the figures of the magnetic order that is given, and can change much with that order.", "The remaining notes are on the crystal's structure and ground state.", "r²SCAN puts the magnetic metals Cr, Fe and Co too low in energy beside many of their compounds, so one that has been made can seem unstable, most of all where that element is among its competing phases.", "r²SCAN can give a metal moments that are too large, or that the real one lacks, and can choose the wrong order."], "values": {"plasma_frequency_eV": 7.01, "rms_fermi_velocity_1e5_m_per_s": 5.66, "resistivity_times_mean_free_path_1e-16_ohm_m2": 6.01, "lowest_plasma_frequency_eV": 6.57, "highest_plasma_frequency_eV": 7.3, "resistivity_times_mean_free_path_along_best_axis_1e-16_ohm_m2": 5.57, "resistivity_times_mean_free_path_along_worst_axis_1e-16_ohm_m2": 6.78, "spin_polarisation_of_current_percent": 35}, "structure": {"cell": {"a": 3.791, "b": 3.803, "c": 7.567}, "sites": [["Cr", "2q", 0, 0, 0.2502], ["Rh", "1e", 0, 0.5, 0], ["Rh", "2t", 0.5, 0.5, 0.2497], ["Ir", "1b", 0.5, 0, 0], ["Ir", "1d", 0.5, 0, 0.5], ["Ir", "1g", 0, 0.5, 0.5]], "relaxed_in": "r²SCAN", "starting_structure": "a calculated one from the Alexandria database"}, "ground_state": {"method": "r²SCAN", "program": "dft", "energy_above_hull_meV_per_atom": 2, "magnetic_order": "ferromagnetic"}, "notes_on_the_results": {"notes": ["The plasma frequency is 7.30 eV along b, 7.15 along a and 6.57 along c, with a root mean square of 7.01.", "The resistivity times λ is 5.57 × 10⁻¹⁶ Ω m² along b, 5.81 along a and 6.78 along c, with a harmonic mean of 6.01.", "The mean plasma frequency is 5.75 eV for the majority spin and 4.01 eV for the minority spin, which add in squares. In these sums the two spins have 0.54 and 0.26 states per eV and atom, with root-mean-square velocities of 5.67 and 5.63 × 10⁵ m/s. With one relaxation time, the current's spin polarisation is 35%, in favour of the majority spin."]}, "run_times": {"this_property": ["r²SCAN single point with band energies, 23 runs (8 atoms, 800 k-points, spin-polarised): from 15 s (bands at 502 k-points) to 68 s (bands at 320 k-points) on 16 vCPUs, summing to 10 min.", "BoltzTraP2, band interpolation and Boltzmann transport, 4 runs (8 atoms): from 13 s (20 bands, 125 irreducible k-points) to 39 s (21 bands, 2,047 irreducible k-points) on 4 vCPUs (AMD EPYC), summing to 89 s.", "BoltzTraP2, band interpolation and Boltzmann transport (8 atoms, 21 bands, 5,517 irreducible k-points): 1.9 min on 32 vCPUs (Intel Xeon).", "Together these used 3.9 vCPU-hours."]}}